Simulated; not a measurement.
{"formula": "RbZnIn2Br5", "space_group": "I4/mcm", "property": "electric field gradients and quadrupole couplings", "method": {"name": "r²SCAN+rVV10", "program": "dft", "known_error": "In our tests on 74 crystals, 83 quadrupole couplings of various elements lay typically 10% from the measured ones, and within 25% four times in five, though small ones can be far off."}, "notes": ["The gradients are for atoms at rest. Vzz is the tensor's principal value of largest size. A coupling is the size of eQVzz/h, for the isotope's tabulated quadrupole moment Q (Stone, IAEA, INDC(NDS)-0833, 2021). A site's number counts its element's sites in the structure's order.", "Spin–orbit coupling is left out, which can move the gradients at and beside In. In our tests it moved some heavy elements' by next to nothing, and Bi's in Bi₂Se₃ by over half.", "The remaining notes are on the crystal's structure and ground state.", "The gap of a halide in r²SCAN+rVV10 is typically 25 to 35% too narrow, by our tests."], "structure": {"cell": {"a": 8.526, "c": 15.334}, "sites": [["Rb", "4a", 0, 0, 0.25], ["Zn", "4b", 0, 0.5, 0.25], ["In", "8h", 0.1528, 0.6528, 0], ["Br", "4c", 0, 0, 0], ["Br", "16l", 0.1569, 0.6569, 0.3476]], "relaxed_in": "r²SCAN+rVV10", "starting_structure": "a calculated one from the Alexandria database"}, "values": {"sites": {"Rb": {"Vzz_1e21_V_per_m2": 0.45, "asymmetry": 0.0, "isotope": "87Rb", "quadrupole_coupling_size_MHz": 1.46, "highest_NQR_line_MHz": 0.73}, "Zn": {"Vzz_1e21_V_per_m2": -1.3, "asymmetry": 0.0, "isotope": "67Zn", "quadrupole_coupling_size_MHz": 3.84, "highest_NQR_line_MHz": 1.15}, "In": {"Vzz_1e21_V_per_m2": -4.0, "asymmetry": 0.57, "isotope": "115In", "quadrupole_coupling_size_MHz": 74.7, "highest_NQR_line_MHz": 12.1}, "Br1": {"Vzz_1e21_V_per_m2": -10.0, "asymmetry": 0.0, "Vzz_axis": "along c", "isotope": "79Br", "quadrupole_coupling_size_MHz": 74.8, "highest_NQR_line_MHz": 37.4}, "Br2": {"Vzz_1e21_V_per_m2": 24.1, "asymmetry": 0.01, "Vzz_axis": "towards a neighbouring Zn", "isotope": "79Br", "quadrupole_coupling_size_MHz": 180, "highest_NQR_line_MHz": 89.8}}}, "ground_state": {"method": "r²SCAN+rVV10", "program": "dft", "energy_above_hull_meV_per_atom": 0, "magnetic_order": "none"}, "notes_on_the_results": {"notes": ["By Löwdin's projections, Br1's p orbital along the axis of Vzz holds 1.92 electrons, and the two across it 1.76 each on average; Br2's p orbital along the axis of Vzz holds 1.74 electrons, and the two across it 1.90 each on average. These counts move charge from anions to cations, so they compare only between sites with like neighbours, and to about 0.03 electron. In our tests an imbalance of under 0.2 electron followed the gradient poorly."]}, "run_times": {"this_property": ["r²SCAN+rVV10 single point with electric field gradients (18 atoms, 75 k-points): 34 s on 4 vCPUs (Intel Xeon).", "r²SCAN+rVV10 single point (18 atoms, 75 k-points): 46 s on 4 vCPUs (Intel Xeon).", "Together these used 5.3 vCPU-minutes."]}}